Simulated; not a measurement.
{"formula": "Ra(OH)Br·2H2O", "space_group": "P4/nmm", "property": "relaxed structure and formation energy", "method": {"name": "r²SCAN+rVV10", "program": "dft", "known_error": "On layered crystals in our tests, it missed measured formation enthalpies by 0.08 eV per atom and volumes by 1.9% on average."}, "notes": ["The values with spin–orbit coupling rest on a further run, with no atom moved. All the others leave it out.", "The hull is built from a list of measured and predicted phases of these elements, in the same method. Most of those were relaxed by a learned potential and then loosely by DFT, which in a few left the potential's cell as it was.", "The formation energy leaves out zero-point energy, which matters with so much hydrogen.", "A label such as O1 counts that element's sites, in the structure's order.", "The formation energy is relative to bcc Ra, O₂ molecules, H₂ molecules and solid Br₂.", "Our list of phases has no other structure of this formula, so none was compared.", "Nearly all the compounds of Ra from which the hull is built are copies of like elements' compounds, so a missing competing phase is likelier than usual.", "Radium has no stable isotope, so this crystal is radioactive.", "The gap in r²SCAN+rVV10 is typically 20 to 30% too narrow, by our tests."], "values": {"formation_energy_eV_per_atom": -1.539, "energy_above_hull_meV_per_atom": 0, "cohesive_energy_eV_per_atom": 3.88, "band_gap_eV": 5.22, "gap_is_direct": true, "least_direct_gap_eV": 5.22, "density_g_per_cm3": 4.73, "volume_Å3_per_atom": 12.61, "magnetic_order": "none", "formation_energy_with_spin_orbit_eV_per_atom": -1.538, "band_gap_with_spin_orbit_eV": 5.2, "least_direct_gap_with_spin_orbit_eV": 5.2, "dimensions_of_bonding": 2, "is_polar": false, "nearest_neighbours_Å": {"O–H": 0.96, "Ra–O": 2.85, "Ra–Br": 3.46}, "neighbours": {"Ra": "4 O at 2.85 Å and 5 Br (4 at 3.46 and 1 at 3.47 Å)", "O1": "1 H at 0.96 Å", "O2": "2 H at 1.01 Å (109° apart) and 2 Ra at 2.85 Å (Ra–O–Ra 109°)", "H1": "1 O at 0.96 Å, facing 4 O at 2.86 Å (O–H···O 126°, beyond van der Waals contact)", "H2": "1 O at 1.01 Å, facing 1 O at 1.62 Å (O–H···O 167°)", "Br": "5 Ra (4 at 3.46 and 1 at 3.47 Å)"}, "lowest_mixture_of_other_formulas": [{"formula": "Ra(OH)2·3H2O", "space_group": "Pnma", "share_of_atoms": 0.56, "formation_energy_eV_per_atom": -1.397, "structure_is_by_analogy": true}, {"formula": "RaBr2·2H2O", "space_group": "C2/c", "share_of_atoms": 0.36, "formation_energy_eV_per_atom": -1.574, "structure_is_by_analogy": true}, {"formula": "Ra(OH)Br", "space_group": "Pnma", "share_of_atoms": 0.08, "formation_energy_eV_per_atom": -2.175, "structure_is_by_analogy": true}], "energy_above_that_mixture_meV_per_atom": -16}, "structure": {"origin_choice": 2, "cell": {"a": 4.634, "c": 11.744}, "sites": [["Ra", "2c", 0.25, 0.25, 0.1955], ["O", "2c", 0.25, 0.25, 0.5611], ["O", "4f", 0.75, 0.25, 0.3369], ["H", "2c", 0.25, 0.25, 0.4792], ["H", "8i", 0.25, 0.5726, 0.6135], ["Br", "2c", 0.25, 0.25, 0.9001]], "relaxed_in": "r²SCAN+rVV10", "before_relaxation": {"source": "a guess, made by putting other elements into another crystal's structure, with its cell estimated from like compounds, by learned potentials and a fit to DFT's volumes", "space_group": "P4/nmm", "origin_choice": 2, "cell": {"a": 4.638, "c": 11.979}, "sites": [["Ra", "2c", 0.25, 0.25, 0.1951], ["O", "2c", 0.25, 0.25, 0.5666], ["O", "4f", 0.75, 0.25, 0.3329], ["H", "2c", 0.25, 0.25, 0.4862], ["H", "8i", 0.25, 0.5714, 0.619], ["Br", "2c", 0.25, 0.25, 0.9017]]}}, "notes_on_the_results": {"notes": ["DFT reaches this structure both by itself and after a learned potential has taken the relaxation's first steps. No distortion of lower symmetry was looked for, except any that an order of spins or orbitals brings, so the crystal may be unstable against one.", "Through its 4 O and 5 Br, Ra shares faces with 4 Ra, edges with 4 Ra, and corners with 4 Ra.", "The strongest bonds, judged by their lengths, form layers and separate OH groups, and the shortest contact between those is O–H at 1.62 Å. Between atoms other than H it is O–O at 2.61 Å.", "The relaxed crystal is itself among the listed phases, one built by analogy with a form of BaO₃H₅Br.", "No moments survive from a start with parallel spins.", "The band gap is direct, at Γ."]}, "run_times": {"relaxation_and_ground_state": ["The learned potential PET-MAD, first guess at the structure, which DFT may not use (20 atoms): 13 s on 4 vCPUs (AMD EPYC).", "r²SCAN+rVV10 single point, 3 runs (20 atoms, 32 k-points): from 40 s to 59 s (spin-polarised) on 4 vCPUs (Intel Xeon), summing to 2.5 min.", "r²SCAN+rVV10 relaxation, 3 runs (20 atoms, 32 k-points): from 89 s (4 steps) to 4.6 min (13 steps) on 4 vCPUs (Intel Xeon), summing to 7.7 min.", "r²SCAN+rVV10 relaxation (20 atoms, 144 k-points, 2 steps): 25 s on 16 vCPUs (Intel Xeon).", "r²SCAN+rVV10 single point with band energies (20 atoms, 36 k-points, bands at 42 k-points): 13 s on 16 vCPUs (Intel Xeon).", "r²SCAN+rVV10 single point with band energies (20 atoms, 36 k-points, bands at 3 k-points): 38 s on 4 vCPUs (Intel Xeon).", "r²SCAN+rVV10+SOC single point with band energies (20 atoms, 32 k-points, bands at 8 k-points): 36 s on 16 vCPUs (Intel Xeon).", "Together these used 64 vCPU-minutes."]}}